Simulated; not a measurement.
{"formula": "BaSrMgP2", "space_group": "Cmc2_1", "property": "effective masses", "method": {"name": "r²SCAN+rVV10 without spin–orbit coupling or phonons, as the bare bands' conductivity masses, averaged over each edge's carriers at 300 K", "program": "The DFT code and BoltzTraP2 26.3.1", "known_error": "In our tests against HSE06 with spin–orbit coupling, r²SCAN's mean masses were 8% off for the electrons of 12 semiconductors and 13% off for the holes of nine, which were mostly too light."}, "notes": ["A carrier's mass is the harmonic mean over directions.", "The distance to the next band is the least at one k-point, among the states within 0.1 eV of the edge.", "Coordinates of k are in the reciprocal axes of the conventional cell.", "The remaining notes are on the crystal's structure and ground state.", "The gap in r²SCAN+rVV10 is typically 20 to 30% too narrow, by our tests."], "structure": {"cell": {"a": 4.344, "b": 16.009, "c": 8.121}, "sites": [["Ba", "4a", 0, 0.054, 0], ["Sr", "4a", 0, 0.2009, 0.3403], ["Mg", "4a", 0, 0.4037, 0.1381], ["P", "4a", 0, 0.1785, 0.7039], ["P", "4a", 0, 0.4456, 0.8125]], "relaxed_in": "r²SCAN+rVV10", "starting_structure": "a calculated one, made by putting other elements into a structure from the Materials Project or the Crystallography Open Database and relaxing it with the learned potential PET-OMat"}, "values": {"electron_mass_mₑ": 0.54, "electron_masses_by_direction_mₑ": {"along a": 0.29, "along b": 0.89, "along c": 1.1}, "electron_density_of_states_mass_mₑ": 0.64, "effective_density_of_conduction_states_at_300_K_per_cm3": 1.3e+19, "conduction_bottom_at": "zone-boundary point k = (0, 1, 0)", "distance_to_the_next_conduction_band_eV": 0.62, "hole_mass_mₑ": 0.84, "hole_masses_by_direction_mₑ": {"along a": 0.4, "along b": 1.8, "along c": 2.0}, "hole_density_of_states_mass_mₑ": 1.0, "effective_density_of_valence_states_at_300_K_per_cm3": 2.5e+19, "valence_top_at": "Γ", "distance_to_the_next_valence_band_eV": 0.09}, "ground_state": {"method": "r²SCAN+rVV10", "program": "dft", "energy_above_hull_meV_per_atom": 49, "magnetic_order": "none"}, "notes_on_the_results": {"notes": ["The remaining notes are on the crystal's structure and ground state.", "The crystal lies 49 meV per atom above another structure of this formula, one from OQMD in space group Cmc2_1 too but with its atoms arranged differently."]}, "run_times": {"this_property": ["r²SCAN+rVV10 single point with band energies (10 atoms, 40 k-points, bands at 45 k-points): 18 s on 4 vCPUs (AMD EPYC).", "r²SCAN+rVV10 single point with band energies, 5 runs (10 atoms, 40 k-points): from 11 s (bands at 220 k-points) to 22 s (bands at 320 k-points) on 16 vCPUs (AMD EPYC), summing to 79 s.", "BoltzTraP2, band interpolation and Boltzmann transport (10 atoms, 6 bands, 644 irreducible k-points): 10 s on 4 vCPUs (AMD EPYC).", "Together these used 23 vCPU-minutes."]}}